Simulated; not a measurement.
{"formula": "TlSbS2", "space_group": "P-1", "property": "the gap, split-off energies, and Rashba and valley splittings of an insulator", "method": {"name": "a study of the band edges with spin–orbit coupling, starting from the crystal as relaxed in r²SCAN+rVV10", "program": "dft", "settings": {"functional": "r2SCAN"}, "run_in": "r²SCAN with spin–orbit coupling", "as_run": ["The DFT code calculated the crystal again in r²SCAN with spin–orbit coupling, self-consistently and with no atom moved."], "in_general": "The DFT code finds the band edges self-consistently with spin–orbit coupling, on the ground state's structure. A Rashba or other linear coefficient is half the slope at which the spins' branches part, from where time reversal joins them. In r²SCAN, split-off energies lie typically 5% under the measurements in Carrier and Wei (arXiv:cond-mat/0403409). One giant Rashba splitting matches Sakano's photoemission (arXiv:1205.3005). The gaps are too narrow. The DFT code gives the levels and spins. Our own scripts take their differences and slopes, and take the crystal field out of a split-off energy by Hopfield's model."}, "notes": ["The DFT code calculated the crystal again in r²SCAN with spin–orbit coupling, self-consistently and with no atom moved.", "The crystal has an inversion, which with time reversal keeps every level twofold, so no band's spins are split."], "structure": {"cell": {"a": 6.148, "b": 6.319, "c": 11.78, "alpha": 101.37, "beta": 97.6, "gamma": 104.03}, "sites": [["Tl", "2i", 0.0606, 0.3087, 0.1613], ["Tl", "2i", 0.3987, 0.7169, 0.5841], ["Sb", "2i", 0.095, 0.2168, 0.6556], ["Sb", "2i", 0.468, 0.7854, 0.0939], ["S", "2i", 0.0877, 0.1824, 0.4058], ["S", "2i", 0.1271, 0.2134, 0.8803], ["S", "2i", 0.4863, 0.8125, 0.8613], ["S", "2i", 0.499, 0.7795, 0.3251]], "relaxed_in": "r²SCAN+rVV10", "starting_structure": "a measured one from the Crystallography Open Database"}, "values": {"band_gap_with_spin–orbit_coupling_in_r²SCAN_in_eV": 1.48, "split-off_energy_of_the_valence_edge_in_r²SCAN_in_eV": null, "spin_splitting_at_the_valence_edge_in_r²SCAN_in_meV": 0, "linear_coefficient_of_the_valence_edge's_spin_splitting_in_r²SCAN_in_eV_Å": 0, "share_of_Rashba's_pattern_in_the_valence_edge's_spins_in_r²SCAN_in_%": 0, "share_of_the_valence_edge's_spins_on_one_axis_in_r²SCAN_in_%": null, "overall_share_of_the_valence_edge's_spins_on_one_axis_in_r²SCAN_in_%": null, "split-off_energy_of_the_conduction_edge_in_r²SCAN_in_eV": null, "spin_splitting_at_the_conduction_edge_in_r²SCAN_in_meV": 0, "linear_coefficient_of_the_conduction_edge's_spin_splitting_in_r²SCAN_in_eV_Å": 0, "share_of_Rashba's_pattern_in_the_conduction_edge's_spins_in_r²SCAN_in_%": 0, "share_of_the_conduction_edge's_spins_on_one_axis_in_r²SCAN_in_%": null, "overall_share_of_the_conduction_edge's_spins_on_one_axis_in_r²SCAN_in_%": null, "valley_splitting_of_the_valence_edge_in_r²SCAN_in_meV": 0}, "notes_on_the_results": {"notes": ["Band gap with the coupling: 1.48 eV, indirect, from a point near k = (−0.44, 0.16, 0.15) to a point near k = (−0.45, 0.11, 0.21), against 1.53 eV without it. At the valence edge's k-point the direct gap is only 13 meV wider. Here k is in the reciprocal axes of the conventional cell.", "Without the coupling, neither edge is a threefold level that lies clear of the other bands, so no split-off energy is given."]}, "run_times": {"this_calculation": ["r²SCAN single point (16 atoms, 24 k-points): 8 s on 4 vCPUs (AMD EPYC).", "r²SCAN single point (16 atoms, 108 k-points): 9 s on 16 vCPUs (AMD EPYC).", "r²SCAN single point with band energies, 3 runs (16 atoms, 24 k-points): from 7 s (bands at 33 k-points) to 12 s (bands at 132 k-points) on 16 vCPUs (AMD EPYC), summing to 26 s.", "r²SCAN single point with band energies (16 atoms, 24 k-points, bands at 15 k-points): 21 s on 4 vCPUs (Intel Xeon).", "r²SCAN+SOC single point with band energies (16 atoms, 24 k-points, with a search for the band edges over many further k-points): 29 s on 16 vCPUs (AMD EPYC).", "Together these used 19 vCPU-minutes."]}}